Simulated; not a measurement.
{"material": "WRh₃ on F-terminated diamond(001)", "family": "contacts to diamond", "design": {"semiconductor": "diamond", "face": "(001)", "contact": "WRh3", "termination": "F"}, "name": "WRh₃ on F-terminated diamond(001)", "semiconductor": "diamond", "semiconductor_face": "(001)", "contact": "WRh3", "contact_structure": "relaxed from COD 1523678", "contact_space_group": "P6_3/mmc", "spin": "none, so any magnetic order is left out", "terminating_element": "F", "segregated_element": null, "method": "Periodic cells of alternating semiconductor and contact, each with two interfaces and its own orientation of the contact, which takes the strain. The learned potential PET-MAD chose each cell's endings and arrangement. Our DFT code then relaxed all but the semiconductor's middle in r²SCAN (PAW, 480 eV). A barrier joins r²SCAN's Fermi level to the bulk's HSE06 band edges through the electrostatic potential in that middle, with spin–orbit coupling in the valence edge. It and the interface energy are means of the cell's two interfaces. The interface energy is against the bulk semiconductor and the strained contact, whose strain energy is the learned potential's, at the chemical potentials given, which are in the middle of any range that is left free, and against the pure element for any added atoms. That with no reservoir has each cell at the potentials that favour it least, of those that the two crystals allow. A relaxation has settled once its forces are under 0.12 eV/Å and the next step promises under 0.03 eV, or once they are under 0.35 eV/Å and two steps have gained under 0.03 eV.", "check_against_measurements": {"summary": "This method failed its comparison with measurements on such contacts. Against published hole barriers of 38 contacts on bare or terminated diamond, it was 0.62 eV off (root mean square), and 0.31 eV too high on average. The difference between two contacts or terminations was 0.66 eV off, which ties with the 0.67 eV of predicting none. Compounds and interface energies are unchecked. That comparison came before terminated faces were made to keep their order, and a rerun of most of those cases was no better. The calculated gap is 5.30 eV, against a measured 5.47 (as quoted by Baumann and Nemanich, Journal of Applied Physics 83, 2072, 1998). So these values are this method's, and aren't known to be a real contact's.", "properties": {}}, "notes": ["with one cell, the barrier is that of the arrangement found, and another search could give a different one", "the interface energy includes the added atoms' binding, against their own gas or crystal, so it can be negative", "every interface is clean and at 0 K; the search lets the outer 3 to 4 Å of each crystal mix, which for a reactive metal can take up most or all of the contact, as that may be only 11 Å thick", "the search is short and can miss the lowest arrangement, and the barriers have no image lowering or band bending", "the k-mesh is shifted to leave out the zone's centre, so states at a band's very edge aren't sampled; a negative barrier means that the Fermi level lies in the band, and its size is rough", "VASP supplied the band edges' small steps from the k-mesh to the true extrema, and the spin–orbit shift", "each face has one terminating atom for each of its outer atoms, and the search favoured arrangements that keep that layer on it under the contact"], "caution": "Some of these results are doubtful; see the notes after them.", "electron_barrier_eV": 1.32, "hole_barrier_eV": 3.98, "hse06_band_gap_eV": 5.3, "interface_energy_J_per_m2": -1.42, "interface_energy_with_no_reservoir_J_per_m2": -1.42, "values_are": "means over the cells", "cells_without_a_result": 0, "barrier_standard_error_eV": 0.23, "barrier_standard_error_is": "from the 0.23 eV by which such a contact's cells usually scatter", "chemical_potentials_against_the_elements_eV": {"C": 0.0, "W": -0.56, "Rh": -0.19}, "cells": [{"contact_face": "(11-21)", "contact_strains_percent": [6.4, -1.8], "area_angstrom2": 50.7, "formula": "C176F16Rh36W12", "electron_barrier_eV": 1.32, "hole_barrier_eV": 3.98, "interface_energy_J_per_m2": -1.42, "k_mesh": [4, 4, 1], "largest_force_eV_per_angstrom": 0.271, "relaxation_settled": false, "thickest_mixed_layer_angstrom": 0.0, "contact_atoms": 48, "contact_atoms_over_3.6_angstrom_from_the_semiconductors": 48, "structure_from_the_learned_potential": {"lattice_angstrom": [[5.035, 5.035, 0.0], [-5.035, 5.035, 0.0], [0.129, -3.601, 38.378]], "species": ["Rh", "Rh", "Rh", "W", "W", "Rh", "Rh", "Rh", "W", "Rh", "Rh", "Rh", "F", "F", "F", "F", "F", "F", "F", "F", "C", "C", "C", "C", "C", "C", "C", "C", "C", "C", "C", "C", "C", "C", "C", "C", "C", "C", "C", "C", "C", "C", "C", "C", "C", "C", "C", "C", "C", "C", "C", "C", "C", "C", "C", "C", "C", "C", "C", "C", "C", "C", "C", "C", "C", "C", "C", "C", "C", "C", "C", "C", "C", "C", "C", "C", "C", "C", "C", "C", "C", "C", "C", "C", "C", "C", "C", "C", "C", "C", "C", "C", "C", "C", "C", "C", "C", "C", "C", "C", "C", "C", "C", "C", "C", "C", "C", "C", "C", "C", "C", "C", "C", "C", "C", "C", "C", "C", "C", "C", "C", "C", "C", "C", "C", "C", "C", "C", "C", "C", "C", "C", "C", "C", "C", "C", "C", "C", "C", "C", "C", "C", "C", "C", "C", "C", "C", "C", "C", "C", "C", "C", "C", "C", "C", "C", "C", "C", "C", "C", "C", "C", "C", "C", "C", "C", "C", "C", "C", "C", "C", "C", "C", "C", "C", "C", "C", "C", "C", "C", "C", "C", "C", "C", "C", "C", "C", "C", "C", "C", "C", "C", "C", "C", "C", "C", "F", "F", "F", "F", "F", "F", "F", "F", "Rh", "Rh", "Rh", "W", "Rh", "Rh", "Rh", "W", "W", "Rh", "Rh", "Rh", "Rh", "Rh", "W", "Rh", "Rh", "Rh", "Rh", "W", "Rh", "Rh", "W", "Rh", "Rh", "Rh", "Rh", "W", "Rh", "Rh", "W", "Rh", "Rh", "Rh", "Rh", "W"], "cartesian_positions_angstrom": [[0.307, 7.447, -14.859], [-0.536, 4.9, -14.832], [0.434, 2.394, -14.721], [4.587, 4.922, -14.678], [-2.161, 3.11, -13.615], [2.926, 3.192, -13.591], [1.872, 5.732, -13.573], [-2.85, 5.658, -13.523], [-0.491, 6.352, -12.715], [-0.64, 1.206, -12.619], [0.596, 8.65, -12.546], [0.093, 3.878, -12.496], [-1.265, 6.295, -10.115], [3.773, 3.78, -10.093], [1.273, 3.778, -10.103], [1.269, 6.29, -10.09], [-3.767, 6.289, -10.099], [-1.275, 3.77, -10.086], [-3.746, 3.792, -10.095], [3.751, 6.299, -10.096], [-0.803, 8.814, -8.808], [0.809, 3.776, -8.811], [0.809, 1.256, -8.815], [-0.801, 6.294, -8.81], [0.81, 6.294, -8.806], [0.808, 8.813, -8.808], [-0.801, 3.774, -8.805], [-0.804, 1.258, -8.811], [-1.179, 5.036, -8.021], [1.18, 7.555, -8.017], [-1.179, 7.551, -8.021], [1.182, 5.034, -8.019], [1.178, 2.517, -8.02], [-1.177, 2.515, -8.018], [-3.855, 5.035, -8.018], [3.862, 5.039, -8.014], [-2.518, 7.556, -7.208], [-2.516, 5.033, -7.204], [2.521, 7.547, -7.206], [2.521, 5.032, -7.207], [0.0, 7.552, -7.032], [0.0, 2.521, -7.031], [0.002, 5.034, -7.033], [0.005, 10.073, -7.027], [-2.515, 6.296, -6.282], [2.519, 3.777, -6.274], [-2.519, 3.772, -6.28], [2.518, 6.29, -6.277], [0.003, 1.262, -6.175], [-0.001, 6.293, -6.176], [0.004, 8.811, -6.174], [-0.001, 3.777, -6.173], [-1.276, 3.777, -5.338], [-1.273, 6.294, -5.336], [-3.759, 6.295, -5.338], [-3.76, 3.776, -5.334], [1.272, 6.293, -5.337], [1.273, 3.778, -5.336], [3.766, 3.777, -5.335], [3.764, 6.295, -5.336], [-1.271, 5.035, -4.447], [1.272, 7.551, -4.448], [-3.764, 5.037, -4.448], [-1.272, 2.518, -4.449], [-1.273, 7.554, -4.448], [1.272, 5.035, -4.448], [1.272, 2.519, -4.449], [3.763, 5.036, -4.448], [0.0, 0.0, -3.561], [0.0, 2.518, -3.561], [-2.518, 2.518, -3.561], [-2.518, 5.036, -3.561], [2.518, 2.518, -3.561], [2.518, 5.036, -3.561], [0.0, 5.036, -3.561], [0.0, 7.553, -3.561], [0.0, 1.259, -2.67], [0.0, 3.777, -2.67], [-2.518, 3.777, -2.67], [-2.518, 6.294, -2.67], [2.518, 3.777, -2.67], [2.518, 6.294, -2.67], [0.0, 6.294, -2.67], [0.0, 8.812, -2.67], [-3.777, 3.777, -1.78], [1.259, 1.259, -1.78], [-1.259, 1.259, -1.78], [-1.259, 3.777, -1.78], [-1.259, 6.294, -1.78], [3.777, 3.777, -1.78], [1.259, 3.777, -1.78], [1.259, 6.294, -1.78], [-3.777, 5.036, -0.89], [1.259, 2.518, -0.89], [-1.259, 2.518, -0.89], [-1.259, 5.036, -0.89], [-1.259, 7.553, -0.89], [3.777, 5.036, -0.89], [1.259, 5.036, -0.89], [1.259, 7.553, -0.89], [-2.518, 2.518, 0.0], [-2.518, 5.036, 0.0], [0.0, 0.0, 0.0], [0.0, 2.518, 0.0], [0.0, 5.036, 0.0], [0.0, 7.553, 0.0], [2.518, 2.518, 0.0], [2.518, 5.036, 0.0], [-2.518, 3.777, 0.89], [-2.518, 6.294, 0.89], [0.0, 1.259, 0.89], [0.0, 3.777, 0.89], [0.0, 6.294, 0.89], [0.0, 8.812, 0.89], [2.518, 3.777, 0.89], [2.518, 6.294, 0.89], [-1.259, 1.259, 1.78], [-1.259, 3.777, 1.78], [-3.777, 3.777, 1.78], [1.259, 1.259, 1.78], [1.259, 3.777, 1.78], [1.259, 6.294, 1.78], [-1.259, 6.294, 1.78], [3.777, 3.777, 1.78], [-1.259, 2.518, 2.67], [-1.259, 5.036, 2.67], [-3.777, 5.036, 2.67], [1.259, 2.518, 2.67], [1.259, 5.036, 2.67], [1.259, 7.553, 2.67], [-1.259, 7.553, 2.67], [3.777, 5.036, 2.67], [0.0, 0.0, 3.561], [0.0, 2.518, 3.561], [-2.518, 2.518, 3.561], [-2.518, 5.036, 3.561], [2.518, 2.518, 3.561], [2.518, 5.036, 3.561], [0.0, 5.036, 3.561], [0.0, 7.553, 3.561], [0.001, 1.258, 4.443], [-0.0, 6.295, 4.444], [-0.002, 8.811, 4.444], [-0.003, 3.777, 4.445], [-2.514, 3.777, 4.452], [-2.516, 6.295, 4.454], [2.52, 3.777, 4.454], [2.518, 6.294, 4.454], [1.247, 1.262, 5.336], [1.244, 6.293, 5.338], [1.246, 8.812, 5.334], [-1.244, 1.256, 5.336], [-1.245, 6.296, 5.339], [1.246, 3.776, 5.334], [-1.244, 3.776, 5.342], [-1.246, 8.812, 5.341], [1.244, 7.554, 6.223], [-3.792, 5.035, 6.223], [1.241, 5.032, 6.225], [3.791, 5.035, 6.227], [-1.238, 7.553, 6.231], [-1.247, 2.515, 6.225], [-1.245, 5.037, 6.229], [1.245, 2.52, 6.227], [2.515, 7.553, 7.063], [-2.52, 5.036, 7.064], [2.515, 5.038, 7.062], [2.519, 2.517, 7.063], [-0.0, 5.033, 7.17], [-0.002, 2.511, 7.165], [0.006, 7.558, 7.172], [0.002, 0.002, 7.166], [-2.518, 3.776, 7.919], [-2.519, 6.295, 7.92], [2.515, 6.296, 7.92], [2.516, 3.778, 7.919], [-0.001, 8.816, 8.097], [0.0, 3.77, 8.091], [-0.002, 1.257, 8.096], [-0.003, 6.295, 8.093], [-1.34, 3.778, 8.903], [-3.696, 3.773, 8.906], [-3.698, 6.29, 8.907], [1.336, 6.296, 8.907], [3.693, 6.3, 8.908], [1.338, 3.779, 8.907], [-1.341, 6.291, 8.911], [3.693, 3.776, 8.912], [-3.326, 5.031, 9.692], [-1.714, 2.524, 9.696], [-1.715, 5.032, 9.699], [1.705, 2.516, 9.692], [-1.722, 7.55, 9.696], [1.709, 5.038, 9.7], [3.318, 5.038, 9.693], [1.709, 7.551, 9.706], [-1.224, 2.527, 10.979], [-3.812, 5.025, 10.98], [-1.25, 5.027, 10.981], [1.244, 7.551, 10.99], [1.24, 5.049, 10.991], [1.246, 2.511, 10.979], [3.792, 5.045, 10.976], [-1.259, 7.554, 11.004], [2.378, 4.955, 13.354], [-3.132, 5.22, 13.401], [-1.911, 2.589, 13.473], [-2.057, 7.529, 13.559], [0.303, 8.222, 14.372], [0.609, 3.113, 14.425], [-0.437, 5.652, 14.446], [-0.378, 0.702, 14.465], [-2.098, 3.924, 15.531], [2.055, 6.448, 15.578], [3.024, 3.946, 15.683], [-2.851, 6.435, 15.708], [0.485, 4.588, 16.747], [-0.473, 2.092, 16.716], [-0.342, 7.097, 16.664], [-4.551, 4.605, 16.731], [2.135, 2.815, 17.936], [-1.97, 5.336, 17.936], [2.149, 7.866, 17.89], [2.947, 5.356, 17.933], [0.466, 0.991, 19.008], [-0.438, 8.552, 19.032], [-0.348, 3.519, 19.032], [0.49, 6.044, 19.023], [-2.904, 4.237, 20.205], [3.057, 6.762, 20.198], [2.153, 4.256, 20.221], [-2.071, 6.765, 20.2], [0.472, 7.451, 21.34], [-0.448, 4.944, 21.293], [4.705, 4.926, 21.299], [0.488, 2.429, 21.293], [2.139, 5.673, 22.496], [3.091, 3.147, 22.512], [-2.905, 5.69, 22.484], [-2.075, 3.186, 22.564]]}, "structure_relaxed_in_r2scan": {"lattice_angstrom": [[5.035, 5.035, 0.0], [-5.035, 5.035, 0.0], [0.066, -3.53, 39.573]], "species": ["Rh", "Rh", "Rh", "W", "W", "Rh", "Rh", "Rh", "W", "Rh", "Rh", "Rh", "F", "F", "F", "F", "F", "F", "F", "F", "C", "C", "C", "C", "C", "C", "C", "C", "C", "C", "C", "C", "C", "C", "C", "C", "C", "C", "C", "C", "C", "C", "C", "C", "C", "C", "C", "C", "C", "C", "C", "C", "C", "C", "C", "C", "C", "C", "C", "C", "C", "C", "C", "C", "C", "C", "C", "C", "C", "C", "C", "C", "C", "C", "C", "C", "C", "C", "C", "C", "C", "C", "C", "C", "C", "C", "C", "C", "C", "C", "C", "C", "C", "C", "C", "C", "C", "C", "C", "C", "C", "C", "C", "C", "C", "C", "C", "C", "C", "C", "C", "C", "C", "C", "C", "C", "C", "C", "C", "C", "C", "C", "C", "C", "C", "C", "C", "C", "C", "C", "C", "C", "C", "C", "C", "C", "C", "C", "C", "C", "C", "C", "C", "C", "C", "C", "C", "C", "C", "C", "C", "C", "C", "C", "C", "C", "C", "C", "C", "C", "C", "C", "C", "C", "C", "C", "C", "C", "C", "C", "C", "C", "C", "C", "C", "C", "C", "C", "C", "C", "C", "C", "C", "C", "C", "C", "C", "C", "C", "C", "C", "C", "C", "C", "C", "C", "F", "F", "F", "F", "F", "F", "F", "F", "Rh", "Rh", "Rh", "W", "Rh", "Rh", "Rh", "W", "W", "Rh", "Rh", "Rh", "Rh", "Rh", "W", "Rh", "Rh", "Rh", "Rh", "W", "Rh", "Rh", "W", "Rh", "Rh", "Rh", "Rh", "W", "Rh", "Rh", "W", "Rh", "Rh", "Rh", "Rh", "W"], "cartesian_positions_angstrom": [[0.344, 7.432, -15.508], [-0.484, 4.832, -15.464], [0.544, 2.321, -15.358], [4.617, 4.884, -15.392], [-2.109, 3.056, -14.251], [3.0, 3.179, -14.212], [1.902, 5.709, -14.197], [-2.747, 5.6, -14.131], [-0.411, 6.366, -13.389], [-0.586, 1.113, -13.293], [0.643, 8.624, -13.183], [0.044, 3.862, -13.136], [-1.266, 6.285, -10.097], [3.761, 3.778, -10.092], [1.276, 3.772, -10.102], [1.258, 6.302, -10.099], [-3.777, 6.295, -10.103], [-1.258, 3.786, -10.095], [-3.77, 3.781, -10.099], [3.771, 6.294, -10.094], [-0.819, 8.808, -8.825], [0.82, 3.777, -8.829], [0.813, 1.257, -8.834], [-0.814, 6.291, -8.825], [0.813, 6.301, -8.829], [0.806, 8.815, -8.827], [-0.806, 3.783, -8.826], [-0.814, 1.262, -8.824], [-1.185, 5.035, -8.017], [1.182, 7.559, -8.024], [-1.185, 7.547, -8.019], [1.182, 5.039, -8.027], [1.184, 2.514, -8.029], [-1.179, 2.524, -8.024], [-3.857, 5.037, -8.025], [3.852, 5.036, -8.027], [-2.522, 7.552, -7.206], [-2.523, 5.03, -7.209], [2.52, 7.554, -7.215], [2.518, 5.035, -7.214], [0.0, 7.554, -7.037], [0.004, 2.515, -7.037], [0.002, 5.037, -7.035], [-0.003, 10.072, -7.037], [-2.518, 6.289, -6.285], [2.51, 3.778, -6.286], [-2.512, 3.772, -6.282], [2.518, 6.295, -6.293], [-0.004, 1.258, -6.179], [0.001, 6.297, -6.181], [-0.001, 8.812, -6.183], [0.002, 3.776, -6.186], [-1.265, 3.775, -5.339], [-1.271, 6.295, -5.342], [-3.766, 6.291, -5.342], [-3.763, 3.775, -5.346], [1.275, 6.297, -5.344], [1.269, 3.778, -5.338], [3.759, 3.776, -5.345], [3.758, 6.291, -5.343], [-1.272, 5.036, -4.452], [1.272, 7.555, -4.452], [-3.764, 5.03, -4.453], [-1.272, 2.513, -4.453], [-1.272, 7.554, -4.452], [1.271, 5.039, -4.452], [1.271, 2.516, -4.453], [3.764, 5.033, -4.453], [0.0, 0.0, -3.561], [0.0, 2.518, -3.561], [-2.518, 2.518, -3.561], [-2.518, 5.036, -3.561], [2.518, 2.518, -3.561], [2.518, 5.036, -3.561], [0.0, 5.036, -3.561], [0.0, 7.553, -3.561], [0.0, 1.259, -2.67], [0.0, 3.777, -2.67], [-2.518, 3.777, -2.67], [-2.518, 6.294, -2.67], [2.518, 3.777, -2.67], [2.518, 6.294, -2.67], [0.0, 6.294, -2.67], [0.0, 8.812, -2.67], [-3.777, 3.777, -1.78], [1.259, 1.259, -1.78], [-1.259, 1.259, -1.78], [-1.259, 3.777, -1.78], [-1.259, 6.294, -1.78], [3.777, 3.777, -1.78], [1.259, 3.777, -1.78], [1.259, 6.294, -1.78], [-3.777, 5.036, -0.89], [1.259, 2.518, -0.89], [-1.259, 2.518, -0.89], [-1.259, 5.036, -0.89], [-1.259, 7.553, -0.89], [3.777, 5.036, -0.89], [1.259, 5.036, -0.89], [1.259, 7.553, -0.89], [-2.518, 2.518, 0.0], [-2.518, 5.036, 0.0], [0.0, 0.0, 0.0], [0.0, 2.518, 0.0], [0.0, 5.036, 0.0], [0.0, 7.553, 0.0], [2.518, 2.518, 0.0], [2.518, 5.036, 0.0], [-2.518, 3.777, 0.89], [-2.518, 6.294, 0.89], [0.0, 1.259, 0.89], [0.0, 3.777, 0.89], [0.0, 6.294, 0.89], [0.0, 8.812, 0.89], [2.518, 3.777, 0.89], [2.518, 6.294, 0.89], [-1.259, 1.259, 1.78], [-1.259, 3.777, 1.78], [-3.777, 3.777, 1.78], [1.259, 1.259, 1.78], [1.259, 3.777, 1.78], [1.259, 6.294, 1.78], [-1.259, 6.294, 1.78], [3.777, 3.777, 1.78], [-1.259, 2.518, 2.67], [-1.259, 5.036, 2.67], [-3.777, 5.036, 2.67], [1.259, 2.518, 2.67], [1.259, 5.036, 2.67], [1.259, 7.553, 2.67], [-1.259, 7.553, 2.67], [3.777, 5.036, 2.67], [0.0, 0.0, 3.561], [0.0, 2.518, 3.561], [-2.518, 2.518, 3.561], [-2.518, 5.036, 3.561], [2.518, 2.518, 3.561], [2.518, 5.036, 3.561], [0.0, 5.036, 3.561], [0.0, 7.553, 3.561], [-0.002, 1.259, 4.444], [-0.004, 6.294, 4.445], [-0.0, 8.812, 4.446], [0.003, 3.777, 4.444], [-2.521, 3.776, 4.454], [-2.517, 6.294, 4.453], [2.515, 3.777, 4.453], [2.519, 6.295, 4.453], [1.245, 1.258, 5.338], [1.245, 6.295, 5.338], [1.244, 8.813, 5.345], [-1.246, 1.26, 5.344], [-1.248, 6.297, 5.346], [1.246, 3.777, 5.345], [-1.245, 3.777, 5.337], [-1.248, 8.814, 5.34], [1.244, 7.552, 6.229], [-3.792, 5.038, 6.229], [1.246, 5.039, 6.228], [3.788, 5.036, 6.23], [-1.248, 7.558, 6.232], [-1.247, 2.521, 6.229], [-1.245, 5.034, 6.23], [1.245, 2.515, 6.23], [2.516, 7.553, 7.066], [-2.519, 5.034, 7.066], [2.517, 5.037, 7.07], [2.516, 2.517, 7.071], [0.002, 5.036, 7.174], [-0.001, 2.518, 7.173], [-0.001, 7.558, 7.173], [-0.001, 0.002, 7.172], [-2.518, 3.776, 7.921], [-2.519, 6.291, 7.922], [2.52, 6.297, 7.925], [2.519, 3.777, 7.924], [-0.003, 8.816, 8.102], [-0.004, 3.777, 8.101], [-0.002, 1.259, 8.102], [0.001, 6.298, 8.1], [-1.338, 3.776, 8.91], [-3.7, 3.777, 8.907], [-3.701, 6.291, 8.906], [1.336, 6.295, 8.908], [3.7, 6.292, 8.913], [1.333, 3.775, 8.905], [-1.336, 6.294, 8.907], [3.699, 3.778, 8.912], [-3.332, 5.034, 9.714], [-1.702, 2.517, 9.717], [-1.709, 5.035, 9.714], [1.707, 2.518, 9.709], [-1.703, 7.552, 9.715], [1.709, 5.034, 9.709], [3.334, 5.035, 9.722], [1.711, 7.553, 9.711], [-1.236, 2.509, 10.981], [-3.796, 5.023, 10.979], [-1.256, 5.041, 10.982], [1.268, 7.559, 10.984], [1.255, 5.03, 10.977], [1.258, 2.526, 10.982], [3.79, 5.04, 10.991], [-1.231, 7.548, 10.978], [2.468, 4.94, 13.937], [-3.157, 5.212, 13.983], [-1.933, 2.647, 14.09], [-2.103, 7.47, 14.19], [0.235, 8.235, 14.934], [0.617, 3.09, 14.998], [-0.478, 5.622, 15.01], [-0.409, 0.706, 15.051], [-2.096, 3.917, 16.188], [1.978, 6.478, 16.159], [3.004, 3.967, 16.262], [-2.86, 6.403, 16.308], [0.447, 4.599, 17.319], [-0.479, 2.093, 17.307], [-0.357, 7.111, 17.264], [-4.575, 4.611, 17.297], [2.089, 2.829, 18.52], [-1.954, 5.352, 18.55], [2.127, 7.895, 18.483], [2.912, 5.373, 18.498], [0.45, 0.988, 19.593], [-0.483, 8.559, 19.599], [-0.33, 3.523, 19.601], [0.508, 6.064, 19.585], [-2.956, 4.241, 20.786], [3.07, 6.782, 20.772], [2.136, 4.282, 20.778], [-2.118, 6.782, 20.77], [0.46, 7.447, 21.887], [-0.493, 4.953, 21.821], [4.712, 4.933, 21.874], [0.498, 2.441, 21.852], [2.123, 5.696, 23.076], [3.067, 3.179, 23.065], [-2.894, 5.708, 23.052], [-2.091, 3.194, 23.109]]}}], "notes_on_the_results": {"notes": ["the relaxation of cell 1 stopped before it had settled, so those values aren't a fully relaxed interface's"]}, "run_times": ["structure search with the learned potential PET-MAD (240 atoms): 2,194 s on 16 vCPUs (Intel Xeon).", "r²SCAN relaxation in our DFT code (240 atoms): 916 s on 16 vCPUs (AMD EPYC).", "r²SCAN single point in our DFT code (240 atoms): 842 s on 16 vCPUs (AMD EPYC)."]}